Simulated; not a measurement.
{"formula": "MgPt5Au2", "space_group": "I4/mmm", "property": "electric field gradients and quadrupole couplings", "method": {"name": "r²SCAN", "program": "dft", "known_error": "These runs use's own PAW data, which differ from the ground state's."}, "notes": ["The gradients are for atoms at rest. Vzz is the tensor's principal value of largest size. A coupling is the size of eQVzz/h, for the isotope's tabulated quadrupole moment Q (Stone, IAEA, INDC(NDS)-0833, 2021). A site's number counts its element's sites in the structure's order.", "Spin–orbit coupling is left out, which can move the gradients at and beside Pt and Au. In our tests it moved some heavy elements' by next to nothing, and Bi's in Bi₂Se₃ by over half."], "caution": "Some of these results are doubtful; see the notes after them.", "structure": {"cell": {"a": 3.977, "c": 15.951}, "sites": [["Mg", "2a", 0, 0, 0], ["Pt", "2b", 0, 0, 0.5], ["Pt", "8g", 0, 0.5, 0.1189], ["Au", "4e", 0, 0, 0.2528]], "relaxed_in": "r²SCAN", "starting_structure": "a calculated one from the Alexandria database"}, "values": {"sites": {"Mg": {"Vzz_1e21_V_per_m2": -0.31, "asymmetry": 0.0, "isotope": "25Mg", "quadrupole_coupling_size_MHz": 1.52, "highest_NQR_line_MHz": 0.455}, "Pt1": {"Vzz_1e21_V_per_m2": -3.87, "asymmetry": 0.0}, "Pt2": {"Vzz_1e21_V_per_m2": -3.13, "asymmetry": 0.34}, "Au": {"Vzz_1e21_V_per_m2": -0.42, "asymmetry": 0.0, "Vzz_axis": "along c", "isotope": "197Au", "quadrupole_coupling_size_MHz": 5.5, "highest_NQR_line_MHz": 2.75}}}, "ground_state": {"method": "r²SCAN", "program": "dft", "energy_above_hull_meV_per_atom": 43, "magnetic_order": "none"}, "notes_on_the_results": {"notes": ["By Löwdin's projections in the DFT code, Au's d orbitals hold 9.70 electrons, and dxy + dx²−y² − (dxz + dyz)/2 − dz² is +0.01, with z along the axis of Vzz. These counts move charge from anions to cations, so they compare only between sites with like neighbours, and to about 0.03 electron. A positive imbalance makes Vzz more positive, but uneven p orbitals, which aren't counted, often outweigh it.", "The gradient at Pt1 and Pt2 is what is left of large parts that cancel.", "The gradient at Au is less sure than the known error says. Those of linear gold(I) were 11 to 38% too small, and those of square-planar gold(III) up to 1.9 mm/s off, most of all where the measured one is near zero.", "At Mg, Pt1 and Pt2, a coarser mesh of k-points may change the gradient by up to a quarter, or by 0.04 × 10²¹ V/m² where it is small.", "We haven't compared a gradient at Pt1 and Pt2 with measurement, so the known error doesn't cover it."]}, "run_times": {"this_property": ["r²SCAN single point with electric field gradients (8 atoms, 3,087 k-points): 41 s on 4 vCPUs (Intel Xeon).", "r²SCAN single point with electric field gradients on a coarser k-mesh as a check (8 atoms, 1,600 k-points): 38 s on 4 vCPUs (Intel Xeon).", "r²SCAN single point (8 atoms, 800 k-points): 26 s on 4 vCPUs (AMD EPYC).", "Together these used 7.0 vCPU-minutes."]}}